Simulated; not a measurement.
{"formula": "CeEuNi2Sn4", "space_group": "Amm2", "property": "Bader charges", "method": {"name": "r²SCAN, with Bader's analysis of the density", "program": "our DFT code", "known_error": "In our tests on over 100 crystals, our DFT code's and VASP's mean charges of an element differed by 0.01 e in the median, and by about 0.3 e at most, in perchlorates, where our DFT code's match a calculation with all the electrons."}, "notes": ["Sites are numbered by element in the order of the structure's list, and are given only where an element's atoms differ by 0.05 e or more.", "A Bader charge is not an oxidation state: in a salt it's usually smaller, and in an alloy it also counts how the atoms share the space.", "Our own script averages the atoms' charges, and gives any maximum of the density on a bond between two like atoms of a non-metal or metalloid to those atoms.", "Electrons between the atoms, as in an electride, count as an atom's unless the density has a maximum there.", "The values leave out spin–orbit coupling.", "The remaining notes are on the crystal's structure and ground state.", "r²SCAN leaves the 4f electron of trivalent Ce at the Fermi level, which can make an insulator a metal. A partly filled 4f shell has several states in r²SCAN, and a calculation can end in one that is up to 0.1 eV per atom above the lowest. r²SCAN puts Eu's filled 4f levels too high, which narrows the gap of a compound of divalent Eu or closes it, and its volume can be 5% too small.", "r²SCAN can give a metal moments that are too large, or that the real one lacks, and can choose the wrong order."], "caution": "The crystal's structure or ground state is in some doubt; see the notes after the results.", "structure": {"cell": {"a": 4.508, "b": 4.496, "c": 18.344}, "sites": [["Ce", "2a", 0, 0, 0], ["Eu", "2b", 0.5, 0, 0.2209], ["Ni", "2a", 0, 0, 0.7943], ["Ni", "2b", 0.5, 0, 0.431], ["Sn", "2a", 0, 0, 0.3619], ["Sn", "2a", 0, 0, 0.6592], ["Sn", "2b", 0.5, 0, 0.5653], ["Sn", "2b", 0.5, 0, 0.861]], "relaxed_in": "r²SCAN", "starting_structure": "a calculated one from the Open Quantum Materials Database"}, "values": {"mean_charges_e": {"Ce": 1.46, "Eu": 1.32, "Ni": -0.64, "Sn": -0.38}, "charges_of_unlike_sites_e": {"Sn1": -0.09, "Sn2": -0.64, "Sn3": -0.68, "Sn4": -0.08}, "mean_basin_volumes_Å3": {"Ce": 23.2, "Eu": 21.1, "Ni": 16.8, "Sn": 27.0}}, "ground_state": {"method": "r²SCAN", "program": "our DFT code", "energy_above_hull_meV_per_atom": 1, "magnetic_order": "antiferromagnetic", "kind_of_order_is_decided_in_this_method": false}, "notes_on_the_results": {"notes": ["The remaining notes are on the crystal's structure and ground state.", "The magnetic order is undecided, since the lowest states are too close to rank with confidence."]}, "run_times": {"this_property": ["Our DFT code, r²SCAN single point with Bader charges, with its SCF unconverged (16 atoms, 252 k-points, spin-polarised): 25 min on 16 vCPUs (AMD EPYC).", "Our DFT code, r²SCAN single point with Bader charges (16 atoms, 252 k-points, spin-polarised): 34 min on 32 vCPUs (Intel Xeon).", "Together these used 25 vCPU-hours."]}}